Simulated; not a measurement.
{"formula": "Sr3Sc2O6", "space_group": "I4/mmm", "property": "point defect", "of": {"defect": "Cl on O's site", "site": ["O", "4e", 0, 0, 0.3013]}, "method": {"name": "HSE06 supercell at one k-point, with the atoms held where r²SCAN left them after a search in PBEsol, and corrected for its size", "program": "VASP 6.6.1, with our DFT code for the band gap and the permittivities, and pydefect 0.10.1 for the correction"}, "notes": ["Only the nearest neighbours are listed, so longer bonds may be left out.", "The remaining notes are on the crystal's structure and ground state.", "The gap in r²SCAN is typically 20 to 30% too narrow, by our tests."], "caution": "Some of these results are doubtful; see the notes after them.", "values": {"host_band_gap_eV": 4.04, "stable_charges": [1, 0], "further_charges_may_be_stable": true, "transition_levels": [{"charges": "+1/0", "above_valence_band_eV": 3.28, "below_conduction_band_eV": 0.77}]}, "structure": {"cell": {"a": 4.056, "c": 20.066}, "sites": [["Sr", "2a", 0, 0, 0], ["Sr", "4e", 0, 0, 0.1811], ["Sc", "4e", 0, 0, 0.3986], ["O", "4e", 0, 0, 0.3013], ["O", "8g", 0, 0.5, 0.0826]], "relaxed_in": "r²SCAN", "starting_structure": "a calculated one, made by putting other elements into a structure from the Materials Project or the Crystallography Open Database and relaxing it with the learned potential PET-OMat"}, "ground_state": {"method": "r²SCAN", "program": "our DFT code", "energy_above_hull_meV_per_atom": 35, "magnetic_order": "none"}, "notes_on_the_results": {"notes": ["Charges from +1 to −1 were calculated, in a supercell of 99 atoms whose images lie 12.2 Å apart. There, at one mean-value k-point, away from Γ, VASP relaxed eight defect structures with PBEsol, and then, with r²SCAN, the best at each charge that the defect held. A relaxation stops, often at its first step in the second functional, once it is predicted to gain under 4 meV more in the first or 8 meV in the second, and that gain is counted. One that runs out of steps may have up to 50 meV left. The size correction (after Kumagai and Oba) uses a static permittivity of 14 to 30 by axis. Of two sites it is on the one that is lowest at a charge of +1, by 0.53 eV in PBEsol. Its other charges were started only there, and on another site its levels may differ.", "VASP then ran HSE06 on three of the defect's structures and on the perfect cell, with the atoms held. Those are the states that were stable in r²SCAN or might become so, and the hybrid hasn't tested any other charge. The valence-band top is the perfect cell's highest level, moved by r²SCAN's step from its k-point to the true top, and the gap of 4.0 eV is HSE06's by our DFT code.", "As the Fermi level rises through the gap, the defect's charge goes from +1 to 0. (+1/0) lies 3.28 eV above the valence-band top and 0.77 eV below the conduction-band bottom. No negative state was found to be stable in the gap (but no starting structure put a second electron into the first one's distortion).", "Counting from the valence-band top, the study from r²SCAN's energies, in the same gap, has (+1/0) at 3.14 eV. That study's energy at a charge of 0 isn't plain r²SCAN's, whose self-interaction tends to spread a carrier. The trapped electron's energy is taken from its orbital, as calculated in the same structure without that carrier.", "At a charge of +1, it has 1 Sc at 2.41 Å and 5 Sr at 2.68 to 3.10 Å, where O had 1 Sc at 1.95 Å and 5 Sr at 2.41 to 2.89 Å. At a charge of 0, with one unpaired electron and 53% of the atoms' spin on one Sc, it has 1 Sc at 2.53 Å and 5 Sr at 2.67 to 3.07 Å, where O had 1 Sc at 1.95 Å and 5 Sr at 2.41 to 2.89 Å.", "With self-interaction taken out, the study in r²SCAN traps an electron 0.90 eV from the conduction-band bottom, at a charge of 0. Methods can differ by half an eV or more on such a carrier, even on one structure.", "At a charge of −1 the extra electrons spread widely from each of the search's usual starting structures that settled in PBEsol, whose conduction band lies too low. So two distorted starting structures were relaxed again at a k-point where that band lies 0.34 eV higher. None gave a settled structure with those electrons localised in the gap. A DX centre isn't ruled out.", "HSE06 often makes so wide a gap too narrow, by a few tenths of an eV or, in the widest, by over 2 eV, so levels may lie further from one edge or both than is given, and one just inside the true gap may be missed."], "on_the_method": {"known_error": "Twenty donors' levels were 0.13 eV from measured ones on average, but the eight deeper than 0.1 eV were 0.3 off and the worst 1.2."}}, "run_times": {"this_property": ["Our DFT code, r²SCAN single point (11 atoms, 64 k-points): 7 s on 4 vCPUs (AMD EPYC).", "Our DFT code, HSE06 single point with band energies (11 atoms, 49 k-points, bands at 2 k-points): 30 s on 16 vCPUs (AMD EPYC).", "Our DFT code, r²SCAN single point with band energies (11 atoms, 147 k-points, bands at 4 k-points): 10 s on 4 vCPUs (AMD EPYC).", "Our DFT code, r²SCAN DFPT Γ-point phonons, permittivity and Born charges with their ground state (11 atoms, 64 k-points, further k-points of its own for the field's response): 15 s on 16 vCPUs (AMD EPYC).", "pydefect, finite-size charge corrections, 11 runs: 2 to 3 s each on 4 vCPUs, summing to 26 s.", "Its runs, timed or not, include those on the perfect crystal, and the semilocal search for the defect's structures."]}}